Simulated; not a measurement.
{"formula": "ZrTiFe", "space_group": "Imma", "property": "orbital make-up of the electronic states", "method": {"name": "r²SCAN, with Löwdin's projections of the states", "program": "our DFT code", "known_error": "In our tests on 61 crystals, our DFT code and VASP agreed within 0.05 eV on a centre and 1 point on a share nine times in ten, but another choice of orbitals often changes a share by 10 to 60% of itself, and typically moves a centre by 0.1 eV, or by 0.3 for an early metal's d and 0.7 for a metal's p."}, "notes": ["Our DFT code projects the states on free atoms' orbitals, made orthogonal by Löwdin's method, and our own script averages over energy, so counts and shares are approximate.", "A shell's centre is the mean energy of the middle 80% of its filled states, over all its element's atoms, and its marks are the means around their 10% and 90% points. Its count includes its share of the bonds, so a formally empty shell has one too.", "Energies are from the Fermi level, and states are counted down to −12 eV, or −17 for Zr 4d and Ti 3d. A shell may have gaps between its marks, so its centre is a mean and needn't be a level. Weight in a distant band can pull a mark far out, and the centre too.", "Densities of states are of both spins, and are converged to about 5%, except beside narrow peaks and in dips. Those at the Fermi level are averaged over about 0.1 eV, so beside a steep edge they take in its tail.", "The rest of the states lies in shells that aren't named, such as most elements' outer s, or in no orbital, as between the atoms. Most metals' empty p shells aren't projected on, so their neighbours' counts and shares take in part of that weight.", "The remaining notes are on the crystal's structure and ground state.", "r²SCAN puts the magnetic metals Cr, Fe and Co too low in energy beside many of their compounds, so one that has been made can seem unstable, most of all where that element is among its competing phases.", "r²SCAN can give a metal moments that are too large, or that the real one lacks, and can choose the wrong order."], "values": {"filled_shells": {"Zr 4d": {"electrons_per_atom": 3.2, "centre_eV": -1.54, "lower_mark_eV": -3.4, "upper_mark_eV": -0.4}, "Ti 3d": {"electrons_per_atom": 2.9, "centre_eV": -1.4, "lower_mark_eV": -3.2, "upper_mark_eV": -0.4}, "Fe 3d": {"electrons_per_atom": 6.8, "centre_eV": -2.19, "lower_mark_eV": -3.4, "upper_mark_eV": -0.7}}, "states_at_the_fermi_level_per_eV_per_atom": 0.53, "mean_states_per_eV_per_atom_in_ranges_from_the_fermi_level": {"−1.5 to 0 eV": 1.47, "−0.3 to 0 eV": 0.63, "0 to 0.3 eV": 0.67, "0 to 1.5 eV": 1.04}, "shares_at_the_fermi_level_percent": {"Zr 4d": 33, "Ti 3d": 32, "Fe 3d": 18, "the rest": 17}, "states_at_the_fermi_level_per_eV_per_atom_of_its_element": {"Zr 4d": 0.52, "Ti 3d": 0.5, "Fe 3d": 0.29}}, "structure": {"cell": {"a": 5.209, "b": 5.462, "c": 7.126}, "sites": [["Zr", "4e", 0, 0.25, 0.6178], ["Ti", "4a", 0, 0, 0], ["Fe", "4c", 0.25, 0.25, 0.25]], "relaxed_in": "r²SCAN", "starting_structure": "a calculated one from the Alexandria database"}, "ground_state": {"method": "r²SCAN", "program": "our DFT code", "energy_above_hull_meV_per_atom": 42, "magnetic_order": "ferrimagnetic"}, "notes_on_the_results": {"notes": ["Within 1.5 eV of the Fermi level the density of states, per eV and atom and averaged over about 0.1 eV, is highest (2.17) at −0.90 eV. It stays above half of that from −1.43 to −0.33 eV. Within 1.5 eV of the Fermi level it is lowest (0.52) at −0.05 eV."]}, "run_times": {"this_property": ["Our DFT code, r²SCAN single point with density of states (6 atoms, 10×10×10 k-mesh, 17×17×17 k-mesh for the density of states, spin-polarised): 52 s on 16 vCPUs (AMD EPYC)."]}}